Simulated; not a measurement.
{"formula": "K2YPaSe4", "space_group": "P2/m", "property": "plasma frequency and Fermi velocity", "method": {"name": "r²SCAN+rVV10", "program": "The DFT code and BoltzTraP2 26.3.1", "known_error": "In our tests on 28 metals, its plasma frequencies missed the measured ones by 13% in the median and were mostly too high, most of all in the magnets Fe and FeSn, at 1.7 and 2.6 times the measured."}, "notes": ["BoltzTraP2 interpolated the bands from 345 irreducible k-points. The sums over the Fermi surface are at 300 K, without spin–orbit coupling. The plasma frequency is Drude's, unscreened. All electrons are taken to have one mean free path λ, which isn't calculated. Correlations that make electrons heavier are left out.", "In reality an actinide's 5f bands are much changed by spin–orbit coupling and by correlation, which are left out, so these figures are only a rough guide wherever those bands reach the Fermi level.", "These are the figures of the magnetic order that is given, and can change much with that order.", "The remaining notes are on the crystal's structure and ground state.", "Few compounds of Pa have been made, so a missing competing phase is likelier than usual.", "A partly filled 5f shell has several states in r²SCAN, and a calculation can end in one that is up to 0.1 eV per atom above the lowest, with another gap and another ranking of the magnetic orders.", "r²SCAN puts the filled 5f levels of protactinium too high and the empty ones too low, which can close a gap.", "r²SCAN+rVV10 can give a metal moments that are too large, or that the real one lacks, and can choose the wrong order."], "caution": "The crystal's structure or ground state is in some doubt; see the notes after the results.", "values": {"plasma_frequency_eV": 0.69, "rms_fermi_velocity_1e5_m_per_s": 1.14, "resistivity_times_mean_free_path_1e-16_ohm_m2": 162, "lowest_plasma_frequency_eV": 0.59, "highest_plasma_frequency_eV": 0.76, "resistivity_times_mean_free_path_along_best_axis_1e-16_ohm_m2": 128, "resistivity_times_mean_free_path_along_worst_axis_1e-16_ohm_m2": 231}, "structure": {"cell": {"a": 7.319, "b": 4.162, "c": 7.976, "beta": 107.39}, "sites": [["K", "1a", 0, 0, 0], ["K", "1e", 0.5, 0.5, 0], ["Y", "1f", 0, 0.5, 0.5], ["Pa", "1g", 0.5, 0, 0.5], ["Se", "2m", 0.2335, 0, 0.7103], ["Se", "2n", 0.2564, 0.5, 0.286]], "relaxed_in": "r²SCAN+rVV10", "starting_structure": "a calculated one from the Alexandria database"}, "ground_state": {"method": "r²SCAN+rVV10", "program": "dft", "energy_above_hull_meV_per_atom": 32, "magnetic_order": "antiferromagnetic"}, "notes_on_the_results": {"notes": ["The plasma frequency is 0.76 eV at 11° from [10−1], 0.71 along b and 0.59 at 6° from [101], with a root mean square of 0.69. On their own k-mesh, these sums have 0.40 states per eV and atom at the Fermi level.", "The resistivity times λ is 128 × 10⁻¹⁶ Ω m² along b, 157 at 11° from [10−1] and 231 at 5° from [101], with a harmonic mean of 162.", "The remaining notes are on the crystal's structure and ground state.", "The ground state's moments on protactinium are the spins alone, without the orbital moments that spin–orbit coupling brings. The real moments on protactinium, and their order, may be quite different, or they may vanish."]}, "run_times": {"this_property": ["r²SCAN+rVV10 single point with band energies, 5 runs (16 atoms, 200 k-points, spin-polarised): from 57 s (bands at 320 k-points) to 3.0 min (bands at 345 k-points) on 16 vCPUs, summing to 11 min.", "BoltzTraP2, band interpolation and Boltzmann transport, 3 runs (16 atoms, 12 bands): from 3 s (55 irreducible k-points) to 3 s (345 irreducible k-points) on 4 vCPUs (Intel Xeon), summing to 9 s.", "Together these used 2.9 vCPU-hours."]}}